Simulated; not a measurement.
{"material": "amorphous Zr₅₉B₂₅Ti₁₆", "nominal_atomic_percent": {"B": 25.0, "Ti": 16.0, "Zr": 59.0}, "how_its_cells_were_made": "The learned potential PET-MAD-S 1.6 cooled 6 melts of about 100 atoms (starting temperature 3700 to 4100 K) at 100 to 110 K/ps, with its pressure corrected to DFT's, to 45% of their starting temperature, and then to 300 K in a few ps. VASP, in r²SCAN at one k-point, without spin, then relaxed each glass's atoms and volume at 0 K. So fast a quench leaves more disorder than a real glass has, and the composition may really crystallise or unmix.", "cell": "Number 6 of 6. One cell's values scatter about the glass's.", "atoms_in_the_cell": {"B": 26, "Ti": 16, "Zr": 60}, "structure": {"method": "A learned potential's quench, relaxed in r²SCAN by VASP.", "cubic_cell_side_angstrom": 12.205, "positions_angstrom": {"B": [[9.5, 4.03, 10.25], [10.07, 5.96, 1.54], [4.92, 0.56, 11.23], [5.58, 3.84, 6.49], [12.1, 10.61, 2.69], [6.65, 6.75, 11.1], [5.22, 6.79, 10.04], [9.04, 9.46, 9.91], [8.36, 2.79, 9.84], [10.44, 6.67, 0.0], [3.96, 0.31, 3.82], [4.93, 3.77, 8.19], [9.26, 8.55, 3.69], [8.27, 6.21, 7.7], [0.69, 10.98, 4.28], [9.89, 0.7, 5.95], [0.86, 5.91, 5.71], [10.37, 1.08, 1.54], [1.17, 6.54, 4.17], [3.25, 1.64, 6.77], [5.06, 3.46, 9.95], [0.44, 4.49, 6.57], [11.82, 7.31, 8.76], [7.46, 10.14, 10.43], [4.71, 2.44, 7.04], [1.17, 3.87, 11.03]], "Ti": [[1.16, 9.54, 0.7], [5.11, 2.2, 4.78], [5.31, 5.05, 4.56], [5.96, 11.63, 3.79], [5.82, 7.25, 1.34], [11.85, 11.85, 0.65], [7.87, 4.76, 5.73], [10.78, 6.02, 6.98], [5.48, 8.78, 11.24], [3.45, 2.44, 11.64], [3.34, 3.1, 3.09], [11.22, 4.47, 12.01], [9.16, 4.1, 7.99], [2.99, 7.09, 5.53], [7.6, 0.49, 10.19], [10.96, 9.66, 4.57]], "Zr": [[7.13, 8.15, 8.94], [6.54, 2.37, 11.54], [1.63, 6.22, 7.95], [6.34, 3.67, 2.37], [0.84, 2.09, 7.38], [8.32, 8.22, 12.02], [4.79, 1.11, 1.61], [3.12, 10.42, 5.04], [0.47, 2.26, 1.35], [5.84, 9.55, 6.5], [0.72, 8.48, 6.24], [8.19, 11.06, 8.15], [0.77, 4.09, 3.99], [8.2, 7.76, 5.75], [3.32, 6.21, 2.8], [2.45, 11.62, 7.8], [10.3, 8.91, 7.75], [5.32, 11.03, 9.38], [11.85, 11.52, 6.59], [11.32, 11.37, 9.61], [3.87, 1.58, 9.13], [3.82, 8.34, 8.57], [0.63, 6.37, 10.84], [7.23, 9.34, 2.59], [6.91, 4.93, 9.49], [9.92, 1.35, 8.28], [0.33, 6.31, 1.72], [6.89, 2.23, 7.97], [10.9, 6.63, 4.23], [10.7, 8.5, 1.77], [3.02, 11.31, 11.38], [11.87, 4.11, 9.04], [5.5, 6.2, 7.17], [8.05, 6.38, 2.96], [8.03, 1.83, 5.0], [8.59, 10.95, 5.21], [2.03, 11.88, 2.32], [0.84, 1.57, 10.49], [2.35, 4.62, 0.7], [3.11, 7.54, 11.86], [1.22, 9.26, 9.36], [5.33, 7.89, 4.2], [8.3, 4.99, 0.11], [9.53, 10.96, 2.42], [7.92, 1.11, 1.89], [5.15, 4.98, 12.0], [1.46, 8.78, 3.29], [1.95, 1.15, 4.89], [9.74, 6.41, 9.79], [9.27, 11.17, 11.78], [4.07, 9.65, 1.86], [9.93, 3.55, 2.43], [3.11, 4.08, 6.27], [10.02, 2.01, 11.56], [3.28, 4.93, 9.71], [11.19, 0.62, 3.76], [6.3, 11.2, 0.25], [10.66, 3.12, 5.7], [11.18, 8.81, 11.02], [5.23, 0.08, 6.54]]}}, "density": {"method": "The volume that VASP's r²SCAN gave after the learned potential's quench.", "known_error": "Against 31 measured amorphous metals it was 3% high on average, and its root-mean-square error in a change was 9%.", "g_per_cm3": 5.95}, "resistivity": {"method": "Calculated by the Kubo–Greenwood formula, in r²SCAN without spin, by our plane-wave PAW DFT code, at 500 eV on a shifted 3×3×3 mesh. The formula's delta function is broadened to a half-width of 0.1 eV at 1/e of its height. The conductivity is averaged over the axes. The structure is VASP's relaxed one, with no thermal motion, so the temperature enters only by the Fermi function. Spin–orbit coupling, localisation beyond the cell, and a real sample's impurities, voids and surfaces are left out.", "known_error": "It narrowly missed our bar on 93 measured amorphous metals with under 40% of Mn, Fe and Co. It was about 10% low on average, and the root-mean-square error of the logarithm was 26% (32% among films), against 53% for one constant. By a split made afterwards, the 71 that are based on transition metals give 21% against 28%, with 83% of clearly different pairs in the right order, where our bar is 85%. All ten that measure over 300 µΩ cm came out at 0.4 to 0.7 of that. Only one of the 93 held nitrogen, and none was a boride or phosphide of an early transition metal.", "at_300_k_microohm_cm": 180.0, "at_other_broadenings_microohm_cm": {"0.05 eV": 183.0, "0.2 eV": 178.0, "0.4 eV": 171.0}, "notes_on_the_results": {"cautions": ["Among the checked alloys that were calculated at 100 to 200 µΩ cm, one constant did as well as this method (22%), so a small difference from another such alloy may not be real."]}}, "density_of_states": {"method": "Our sums over the same levels, in r²SCAN without spin, by our plane-wave PAW DFT code, each broadened by exp(−x²/s²) with s = 0.15 eV, and counting both spins.", "known_error": "It wasn't checked against measurements. A measured Sommerfeld coefficient is larger than the bare one, by the electrons' coupling to vibrations and spins.", "at_the_fermi_level_per_ev_and_atom": 0.88}, "run_times": ["r²SCAN ground state and Kubo–Greenwood sums in our DFT code (102 atoms): 258 s on 16 vCPUs (AMD EPYC)."]}